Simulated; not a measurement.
{"formula": "Ca3PtCu", "space_group": "Pmmn", "property": "plasma frequency and Fermi velocity", "method": {"name": "r²SCAN", "program": "The DFT code and BoltzTraP2 26.3.1", "known_error": "In our tests on 28 metals, its plasma frequencies missed the measured ones by 13% in the median and were mostly too high, most of all in the magnets Fe and FeSn, at 1.7 and 2.6 times the measured."}, "notes": ["BoltzTraP2 interpolated the bands from 6570 irreducible k-points. The sums over the Fermi surface are at 300 K, without spin–orbit coupling. The plasma frequency is Drude's, unscreened. All electrons are taken to have one mean free path λ, which isn't calculated. Correlations that make electrons heavier are left out."], "values": {"plasma_frequency_eV": 3.92, "rms_fermi_velocity_1e5_m_per_s": 5.49, "resistivity_times_mean_free_path_1e-16_ohm_m2": 18.4, "lowest_plasma_frequency_eV": 3.0, "highest_plasma_frequency_eV": 4.69, "resistivity_times_mean_free_path_along_best_axis_1e-16_ohm_m2": 13.3, "resistivity_times_mean_free_path_along_worst_axis_1e-16_ohm_m2": 28.8}, "structure": {"origin_choice": 2, "cell": {"a": 4.299, "b": 9.099, "c": 6.574}, "sites": [["Ca", "2a", 0.25, 0.25, 0.2337], ["Ca", "4e", 0.25, 0.0536, 0.7236], ["Pt", "2b", 0.25, 0.75, 0.4636], ["Cu", "2b", 0.25, 0.75, 0.0829]], "relaxed_in": "r²SCAN", "starting_structure": "a calculated one from the Alexandria database"}, "ground_state": {"method": "r²SCAN", "program": "dft", "energy_above_hull_meV_per_atom": 73, "magnetic_order": "none"}, "notes_on_the_results": {"notes": ["The plasma frequency is 4.69 eV along c, 3.89 along a and 3.00 along b, with a root mean square of 3.92. On their own k-mesh, these sums have 0.50 states per eV and atom at the Fermi level.", "The resistivity times λ is 13.3 × 10⁻¹⁶ Ω m² along c, 18.7 along a and 28.8 along b, with a harmonic mean of 18.4."]}, "run_times": {"this_property": ["r²SCAN single point with band energies, 17 runs (10 atoms, 200 k-points): from 11 s (bands at 69 k-points) to 36 s (bands at 1,229 k-points) on 16 vCPUs (AMD EPYC), summing to 6.9 min.", "BoltzTraP2, band interpolation and Boltzmann transport, 5 runs (10 atoms, 7 bands): from 5 s (69 irreducible k-points) to 50 s (2,458 irreducible k-points) on 4 vCPUs (AMD EPYC), summing to 75 s.", "BoltzTraP2, band interpolation and Boltzmann transport (10 atoms, 7 bands, 6,570 irreducible k-points): 2.6 min on 32 vCPUs (AMD EPYC).", "Together these used 3.3 vCPU-hours."]}}